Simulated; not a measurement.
{"formula": "Mo2Ni3Ge", "space_group": "P6_3/mmc", "property": "orbital make-up of the electronic states", "method": {"name": "r²SCAN, with Löwdin's projections of the states", "program": "our DFT code", "known_error": "In our tests on 61 crystals, our DFT code and VASP agreed within 0.05 eV on a centre and 1 point on a share nine times in ten, but another choice of orbitals often changes a share by 10 to 60% of itself, and typically moves a centre by 0.1 eV, or by 0.3 for an early metal's d and 0.7 for a metal's p."}, "notes": ["Our DFT code projects the states on free atoms' orbitals, made orthogonal by Löwdin's method, and our own script averages over energy, so counts and shares are approximate.", "A shell's centre is the mean energy of the middle 80% of its filled states, over all its element's atoms, and its marks are the means around their 10% and 90% points. Its count includes its share of the bonds, so a formally empty shell has one too.", "Energies are from the Fermi level, and states are counted down to −12 eV, or −17 for Mo 4d, Ge 4s and Ge 4p. A shell may have gaps between its marks, so its centre is a mean and needn't be a level. Weight in a distant band can pull a mark far out, and the centre too.", "Densities of states are of both spins, and are converged to about 5%, except beside narrow peaks and in dips. Those at the Fermi level are averaged over about 0.1 eV, so beside a steep edge they take in its tail.", "The rest of the states lies in shells that aren't named, such as most elements' outer s, or in no orbital, as between the atoms. Most metals' empty p shells aren't projected on, so their neighbours' counts and shares take in part of that weight."], "caution": "The crystal's structure or ground state is in some doubt; see the notes after the results.", "structure": {"cell": {"a": 4.771, "c": 7.563}, "sites": [["Mo", "4f", "1/3", "2/3", 0.0678], ["Ni", "6h", 0.8284, 0.6568, 0.25], ["Ge", "2a", 0, 0, 0]], "relaxed_in": "r²SCAN", "starting_structure": "a calculated one, made by putting other elements into a structure from the Materials Project or the Crystallography Open Database and relaxing it with the learned potential PET-OMat"}, "values": {"filled_shells": {"Mo 4d": {"electrons_per_atom": 5.3, "centre_eV": -2.39, "lower_mark_eV": -5.2, "upper_mark_eV": -0.4}, "Ni 3d": {"electrons_per_atom": 8.8, "centre_eV": -2.41, "lower_mark_eV": -4.2, "upper_mark_eV": -0.7}, "Ge 4s": {"electrons_per_atom": 1.3, "centre_eV": -10.16, "lower_mark_eV": -11.3, "upper_mark_eV": -4.2}, "Ge 4p": {"electrons_per_atom": 3.1, "centre_eV": -4.62, "lower_mark_eV": -6.8, "upper_mark_eV": -1.4}}, "states_at_the_fermi_level_per_eV_per_atom": 0.69, "mean_states_per_eV_per_atom_in_ranges_from_the_fermi_level": {"−1.5 to 0 eV": 1.33, "−0.3 to 0 eV": 1.02, "0 to 0.3 eV": 0.41, "0 to 1.5 eV": 0.59}, "shares_at_the_fermi_level_percent": {"Ni 3d": 46, "Mo 4d": 42, "Ge 4p": 4, "Ge 4s": 1, "the rest": 8}, "states_at_the_fermi_level_per_eV_per_atom_of_its_element": {"Mo 4d": 0.86, "Ni 3d": 0.63, "Ge 4s": 0.032, "Ge 4p": 0.16}}, "ground_state": {"method": "r²SCAN", "program": "our DFT code", "energy_above_hull_meV_per_atom": 0, "magnetic_order": "antiferromagnetic", "kind_of_order_is_decided_in_this_method": false}, "notes_on_the_results": {"notes": ["Within 1.5 eV of the Fermi level the density of states, per eV and atom and averaged over about 0.1 eV, is highest (1.77) at −1.20 eV. Within 1.5 eV of the Fermi level it is lowest (0.33) at +0.20 eV.", "The remaining notes are on the crystal's structure and ground state.", "The magnetic order is undecided, since the lowest states are too close to rank with confidence. DFT often gives a metal weak moments that the real one lacks, so this one's may not be real."]}, "run_times": {"this_property": ["Our DFT code, r²SCAN single point with density of states (24 atoms, 243 k-points, 1,280-point k-mesh for the density of states, spin-polarised): 65 s on 16 vCPUs (AMD EPYC)."]}}